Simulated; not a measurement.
{"formula": "Sr2AgZn3", "space_group": "Fmmm", "property": "Bader charges", "method": {"name": "r²SCAN, with Bader's analysis of the density", "program": "our DFT code", "known_error": "In our tests on over 100 crystals, our DFT code's and VASP's mean charges of an element differed by 0.01 e in the median, and by about 0.3 e at most, in perchlorates, where our DFT code's match a calculation with all the electrons."}, "notes": ["A Bader charge is not an oxidation state: in a salt it's usually smaller, and in an alloy it also counts how the atoms share the space.", "Our own script averages the atoms' charges, and gives any maximum of the density on a bond between two like atoms of a non-metal or metalloid to those atoms.", "Electrons between the atoms, as in an electride, count as an atom's unless the density has a maximum there."], "values": {"mean_charges_e": {"Sr": 1.36, "Ag": -0.94, "Zn": -0.6}, "mean_basin_volumes_Å3": {"Sr": 20.9, "Ag": 31.4, "Zn": 26.8}}, "structure": {"cell": {"a": 8.624, "b": 9.087, "c": 15.657}, "sites": [["Sr", "8f", 0.25, 0.25, 0.25], ["Sr", "8g", 0.244, 0, 0], ["Ag", "8i", 0, 0, 0.1673], ["Zn", "8i", 0, 0, 0.3368], ["Zn", "16m", 0, 0.2447, 0.418]], "relaxed_in": "r²SCAN", "starting_structure": "a calculated one from the Alexandria database"}, "ground_state": {"method": "r²SCAN", "program": "our DFT code", "energy_above_hull_meV_per_atom": 10, "magnetic_order": "none"}, "run_times": {"this_property": ["Our DFT code, r²SCAN single point with Bader charges (12 atoms, 288 k-points): 12 s on 16 vCPUs (AMD EPYC)."]}}